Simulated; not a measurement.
{"formula": "CaNi2Cu3", "space_group": "P6/mmm", "property": "relaxed structure and formation energy", "method": {"name": "r²SCAN", "program": "dft", "known_error": "On alloys and other crystals with few anions or none in our tests, it missed measured formation enthalpies by 0.05 eV per atom and volumes by 1.5% on average. Its competing phases and elements may have used one too. Put on one zero, their energies agreed within 0.13 meV per atom in nine of ten, but about one magnetic run in fifty ended in another state."}, "notes": ["A learned potential took the relaxation's first steps, and DFT finished it. No distortion of lower symmetry was looked for, except any that an order of spins or orbitals brings, so the crystal may be unstable against one.", "The hull is built from a list of measured and predicted phases of these elements, in the same method. Most of those were relaxed by a learned potential and then loosely by DFT, which in a few left the potential's cell as it was.", "In our tests the cohesive energies of 22 transition metals missed by 0.4 eV per atom on average, and a compound carries its elements' errors in proportion.", "The states at the Fermi level are averaged over about 0.1 eV.", "The formation energy is relative to fcc Ca, ferromagnetic fcc Ni and fcc Cu.", "Our list of phases has no other structure of this formula, so none was compared."], "values": {"formation_energy_eV_per_atom": -0.083, "energy_above_hull_meV_per_atom": 24, "cohesive_energy_eV_per_atom": 3.93, "band_gap_eV": 0.0, "states_at_fermi_level_per_eV_per_atom": 0.45, "unenhanced_sommerfeld_coefficient_mJ_per_K2_per_mol_of_atoms": 1.06, "density_g_per_cm3": 6.87, "volume_Å3_per_atom": 14.03, "magnetic_order": "none", "dimensions_of_bonding": 3, "is_polar": false, "nearest_neighbours_Å": {"Ni–Cu": 2.44, "Ca–Ni": 2.86}, "neighbours": {"Ca": "6 Ni at 2.86 Å and 12 Cu at 3.17 Å", "Ni": "6 Cu at 2.44 Å, 3 Ca at 2.86 Å and 3 Ni at 2.86 Å", "Cu": "4 Ni at 2.44 Å, 4 Cu at 2.48 Å and 4 Ca at 3.17 Å [icosahedron]"}, "shortest_distances_of_other_pairs_Å": {"Ca–Ca": 3.96}, "lowest_mixture_of_other_formulas": [{"formula": "CaNiCu4", "space_group": "P-6m2", "share_of_atoms": 0.667, "formation_energy_eV_per_atom": -0.116, "structure_is_by_analogy": true}, {"formula": "CaNi4Cu", "space_group": "P-6m2", "share_of_atoms": 0.333, "formation_energy_eV_per_atom": -0.09, "structure_is_by_analogy": true}], "energy_above_that_mixture_meV_per_atom": 24}, "structure": {"cell": {"a": 4.955, "c": 3.959}, "sites": [["Ca", "1a", 0, 0, 0], ["Ni", "2c", "1/3", "2/3", 0], ["Cu", "3g", 0.5, 0, 0.5]], "relaxed_in": "r²SCAN", "before_relaxation": {"source": "a calculated one from the Open Quantum Materials Database", "space_group": "P6/mmm", "cell": {"a": 4.997, "c": 4.008}, "sites": [["Ca", "1a", 0, 0, 0], ["Ni", "2c", "1/3", "2/3", 0], ["Cu", "3g", 0.5, 0, 0.5]]}}, "notes_on_the_results": {"notes": ["The relaxed crystal is itself among the listed phases, one from OQMD.", "No lower state came from starting with parallel or opposed spins."]}, "run_times": {"relaxation_and_ground_state": ["The learned potential PET-OMat, first guess at the structure, which DFT may not use (6 atoms): 8 s on 4 vCPUs (AMD EPYC).", "r²SCAN single point, 14 runs: from 3 s (6 atoms, 441 k-points, spin-polarised, light settings) to 35 s (12 atoms, 216 k-points, spin-polarised, light settings) on 4 vCPUs, summing to 2.5 min.", "r²SCAN relaxation (6 atoms, 640 k-points, 6 steps): 12 s on 4 vCPUs (Intel Xeon Platinum 8488C).", "r²SCAN single point with band energies (6 atoms, 640 k-points, bands at 213 k-points): 8 s on 4 vCPUs (Intel Xeon 6975P-C).", "Together these used 12 vCPU-minutes."]}}